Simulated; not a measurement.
{"formula": "CaZnO2", "space_group": "P3_121", "property": "phonon spectrum", "method": {"name": "harmonic phonons by finite displacements in r²SCAN", "program": "Our DFT code for the forces and phonopy 4.13 for the interpolation, with our own scripts for the force constants and sums", "known_error": "In our tests of r²SCAN, 11 of 136 crystals with a measured structure had an imaginary mode, and in 7 crystals whose lowest mode was at 20i to 73i cm⁻¹, VASP's lay within 9 cm⁻¹ of it."}, "notes": ["The LO–TO splitting is from Born charges and ε∞ found by perturbation theory in our DFT code with r²SCAN.", "The optical frequencies at Γ are without the shift of the longitudinal modes.", "The zone's boundary is listed only where a wave doubles the cell.", "A negative frequency is an imaginary one.", "Wavevectors q are in the reciprocal axes of the conventional cell.", "The remaining notes are on the crystal's structure and ground state.", "The gap in r²SCAN is typically 20 to 30% too narrow, by our tests."], "caution": "Some of these results are doubtful; see the notes after them.", "values": {"has_imaginary_modes": true, "most_imaginary_frequency_cm-1": -22, "most_imaginary_at": "q = (1/5, 1/5, 0)", "highest_frequency_cm-1": 632, "optical_frequencies_at_gamma_cm-1": [24, 24, 139, 144, 144, 179, 186, 186, 193, 208, 245, 249, 249, 273, 273, 306, 313, 313, 338, 340, 340, 349, 361, 365, 365, 405, 405, 519, 519, 524, 580, 627, 627], "highest_longitudinal_frequency_at_gamma_cm-1": 631, "frequencies_at_zone_boundary_cm-1": {"M": [10, 51, 55, 84, 88, 94, 118, 120, 132, 139, 186, 189, 196, 211, 228, 272, 283, 295, 300, 314, 314, 332, 339, 354, 358, 365, 386, 402, 407, 455, 515, 545, 569, 614, 619, 629], "L": [38, 60, 88, 92, 110, 114, 137, 138, 143, 144, 172, 174, 208, 214, 237, 241, 274, 283, 313, 324, 329, 334, 347, 349, 351, 368, 385, 405, 415, 438, 518, 545, 568, 607, 614, 632], "A": [57, 71, 80, 80, 121, 121, 141, 141, 172, 172, 174, 217, 230, 230, 251, 253, 253, 270, 315, 333, 334, 334, 347, 347, 357, 362, 365, 365, 448, 448, 515, 522, 522, 625, 628, 628]}, "dispersion_cm-1": {"(ζ, 0, 0)": {"ζ = 0": [0, 0, 0, 24, 59, 139, 144, 145, 179, 186, 186, 193, 208, 245, 249, 249, 273, 274, 306, 313, 314, 338, 340, 349, 360, 361, 365, 390, 405, 451, 519, 524, 580, 616, 627, 631], "ζ = 1/12*": [-4, 19, 21, 42, 58, 136, 139, 145, 171, 183, 187, 198, 205, 231, 249, 257, 275, 276, 307, 312, 313, 337, 340, 350, 359, 365, 366, 389, 405, 451, 519, 525, 579, 616, 626, 631], "ζ = 1/4*": [5, 39, 51, 60, 107, 113, 122, 136, 142, 166, 181, 186, 199, 213, 247, 275, 275, 285, 304, 309, 317, 334, 337, 353, 361, 373, 376, 389, 407, 453, 518, 533, 575, 616, 622, 630], "ζ = 1/2": [10, 51, 55, 84, 88, 94, 118, 120, 132, 139, 186, 189, 196, 211, 228, 272, 283, 295, 300, 314, 314, 332, 339, 354, 358, 365, 386, 402, 407, 455, 515, 545, 569, 614, 619, 629]}, "(ζ, ζ, 0)": {"ζ = 0": [0, 0, 0, 24, 59, 139, 144, 145, 179, 186, 186, 193, 208, 245, 249, 249, 273, 274, 306, 313, 314, 338, 340, 349, 360, 361, 365, 390, 405, 451, 519, 524, 580, 616, 627, 631], "ζ = 1/6*": [-32, 44, 50, 63, 106, 116, 122, 138, 141, 164, 169, 180, 183, 223, 254, 272, 276, 287, 302, 308, 315, 337, 337, 353, 361, 372, 377, 392, 408, 453, 521, 532, 574, 617, 620, 631], "ζ = 1/3*": [17, 55, 55, 79, 79, 101, 111, 111, 129, 136, 156, 156, 232, 253, 253, 259, 259, 296, 296, 302, 310, 345, 345, 355, 359, 370, 370, 409, 409, 452, 522, 550, 550, 619, 619, 630], "ζ = 1/2": [10, 51, 55, 84, 88, 94, 118, 120, 132, 139, 186, 189, 196, 211, 228, 272, 283, 295, 300, 314, 314, 332, 339, 354, 358, 365, 386, 402, 407, 455, 515, 545, 569, 614, 619, 629]}, "(0, 0, ζ)": {"ζ = 0": [0, 0, 0, 24, 24, 139, 144, 144, 181, 186, 186, 197, 208, 249, 249, 257, 273, 273, 313, 313, 338, 340, 340, 349, 361, 365, 365, 405, 405, 460, 519, 519, 524, 627, 627, 628], "ζ = 1/8*": [-31, 16, 18, 39, 71, 134, 135, 154, 180, 180, 192, 195, 213, 240, 254, 256, 271, 274, 310, 317, 338, 338, 342, 348, 361, 364, 365, 391, 419, 460, 518, 521, 524, 626, 627, 628], "ζ = 1/4*": [32, 36, 38, 76, 88, 121, 141, 158, 176, 178, 178, 206, 222, 231, 252, 255, 267, 273, 310, 322, 335, 338, 344, 348, 362, 363, 365, 376, 430, 457, 516, 522, 523, 626, 628, 628], "ζ = 1/2": [57, 71, 80, 80, 121, 121, 141, 141, 172, 172, 174, 217, 230, 230, 251, 253, 253, 270, 315, 333, 334, 334, 347, 347, 357, 362, 365, 365, 448, 448, 515, 522, 522, 625, 628, 628]}}, "density_of_states": {"bin_width_cm-1": 40, "percent_of_modes": [2, 6, 9, 9, 7, 6, 7, 8, 13, 8, 5, 2, 1, 5, 3, 8], "percent_imaginary": 0.7}, "mean_frequency_cm-1": null, "zero_point_energy_meV_per_atom": null, "vibrational_entropy_J_per_K_mol_atoms": null, "isochoric_heat_capacity_J_per_K_mol_atoms": null}, "structure": {"cell": {"a": 5.466, "c": 6.373}, "sites": [["Ca", "3a", 0.355, 0, "1/3"], ["Zn", "3b", 0.395, 0, "5/6"], ["O", "6c", 0.0662, 0.6669, 0.9332]], "relaxed_in": "r²SCAN", "starting_structure": "a calculated one from the Alexandria database"}, "ground_state": {"method": "r²SCAN", "program": "our DFT code", "energy_above_hull_meV_per_atom": 92, "magnetic_order": "none"}, "notes_on_the_results": {"notes": ["The force constants are from frozen waves at 4 distinct wavevectors, on a superlattice that is at least 10 Å across. One more wave was calculated, where the interpolation was imaginary.", "There are imaginary modes at 1 of the 5 wavevectors that were calculated. The lowest calculated mode is 22i cm⁻¹ at q = (1/5, 1/5, 0). It has 50% of its kinetic energy on Ca, 26% on Zn and 24% on O. Ca moves furthest. So the crystal would probably distort at 0 K, unless zero-point motion prevents it. Heat can make such a structure stable, which harmonic phonons can't show. The interpolation between the waves goes down to 32i cm⁻¹, which may be its own error.", "At q = (1/5, 1/5, 0) it gave 30i, and a frozen wave 22i.", "The sums over the modes don't count as values, since they need every mode to be real. With every imaginary mode, which is 0.7% of all, taken as a real one of the same size, the sums over the zone give a mean frequency of 296 cm⁻¹, a zero-point energy of 55.1 meV per atom, and at 298 K an entropy of 24.0 and a heat capacity of 20.5 J/(K·mol of atoms). The lowest gap in the spectrum runs from 460 to 515 cm⁻¹.", "The dispersion's lines are in the reciprocal axes of the conventional cell, and run from Γ up to the wave that doubles the primitive cell. A point with * is interpolated, which is least sure for the lowest branches, and can make a real mode imaginary. At ζ = 0 the longitudinal modes have their shift for that direction. A mode with * that lies below the lowest calculated one may be the interpolation's own error. Here the interpolation may well make the lowest modes too soft.", "The remaining notes are on the crystal's structure and ground state.", "Another structure of this formula, one built by analogy with a form of SrZnO₂, in space group Pnma, lies 58 meV per atom below the crystal."]}, "run_times": {"this_property": ["Our DFT code, r²SCAN single point, 16 runs (12 atoms): from 15 s to 24 s (both of those: 144 k-points) on 4 vCPUs (AMD EPYC), summing to 5.9 min.", "Our DFT code, r²SCAN single point, 63 runs: from 11 s (24 atoms, 72 k-points) to 31 s (60 atoms, 18 k-points) on 16 vCPUs (AMD EPYC), summing to 19 min.", "Our DFT code, r²SCAN DFPT permittivity and Born charges with their ground state (12 atoms, 5×5×5 k-mesh, further k-points of its own for the field's response): 12 s on 16 vCPUs (AMD EPYC).", "phonopy, phonon spectrum and thermal properties from given force constants (12 atoms): 4 s on 4 vCPUs (AMD EPYC).", "phonopy, phonon density of states from given force constants (12 atoms): 3 s on 4 vCPUs (AMD EPYC).", "phonopy, phonon dispersion from given force constants (12 atoms): 2 s on 4 vCPUs (AMD EPYC).", "Together these used 5.4 vCPU-hours."]}}